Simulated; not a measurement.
{"formula": "ZrCu2As2", "space_group": "P-3m1", "property": "electric field gradients and quadrupole couplings", "method": {"name": "r²SCAN", "program": "dft", "known_error": "In our tests on 74 crystals, 83 quadrupole couplings of various elements lay typically 10% from the measured ones, and within 25% four times in five, though small ones can be far off."}, "notes": ["The gradients are for atoms at rest. Vzz is the tensor's principal value of largest size. A coupling is the size of eQVzz/h, for the isotope's tabulated quadrupole moment Q (Stone, IAEA, INDC(NDS)-0833, 2021)."], "caution": "Some of these results are doubtful; see the notes after them.", "structure": {"cell": {"a": 3.947, "c": 6.345}, "sites": [["Zr", "1a", 0, 0, 0], ["Cu", "2d", "1/3", "2/3", 0.3609], ["As", "2d", "1/3", "2/3", 0.7512]], "relaxed_in": "r²SCAN", "starting_structure": "a calculated one from the Alexandria database"}, "values": {"sites": {"Zr": {"Vzz_1e21_V_per_m2": -1.17, "asymmetry": 0.0, "isotope": "91Zr", "quadrupole_coupling_size_MHz": 4.98, "highest_NQR_line_MHz": 1.49}, "Cu": {"Vzz_1e21_V_per_m2": 0.5, "asymmetry": 0.0, "Vzz_axis": "along c (towards a neighbouring As)", "isotope": "63Cu", "quadrupole_coupling_size_MHz": 2.68, "highest_NQR_line_MHz": 1.34}, "As": {"Vzz_1e21_V_per_m2": 1.34, "asymmetry": 0.0, "isotope": "75As", "quadrupole_coupling_size_MHz": 10.0, "highest_NQR_line_MHz": 5.02}}}, "ground_state": {"method": "r²SCAN", "program": "dft", "energy_above_hull_meV_per_atom": 0, "magnetic_order": "none"}, "notes_on_the_results": {"notes": ["By Löwdin's projections, Cu's d orbitals hold 9.74 electrons, and dxy + dx²−y² − (dxz + dyz)/2 − dz² is 0.00, with z along the axis of Vzz. These counts move charge from anions to cations, so they compare only between sites with like neighbours, and to about 0.03 electron. A positive imbalance makes Vzz more positive, but uneven p orbitals, which aren't counted, often outweigh it.", "At Zr and As, a coarser mesh of k-points may change the gradient by up to a quarter, or by 0.04 × 10²¹ V/m² where it is small."]}, "run_times": {"this_property": ["r²SCAN single point with electric field gradients (5 atoms, 5,616 k-points): 12 s on 16 vCPUs (AMD EPYC).", "r²SCAN single point with electric field gradients (5 atoms, 2,560 k-points): 22 s on 4 vCPUs (AMD EPYC).", "r²SCAN single point (5 atoms, 1,352 k-points): 18 s on 4 vCPUs (AMD EPYC).", "Together these used 5.9 vCPU-minutes."]}}